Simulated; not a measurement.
{"formula": "ScCoBi", "space_group": "F-43m", "property": "altermagnetism and spin splitting", "method": {"name": "r²SCAN", "program": "dft", "known_error": "Its classing of a given order agreed with a second analysis for all 137 antiferromagnets in our tests, so it is as sure as the calculated order and structure."}, "notes": ["The values leave out spin–orbit coupling.", "The remaining notes are on the crystal's structure and ground state.", "r²SCAN puts the magnetic metals Cr, Fe and Co too low in energy beside many of their compounds, so one that has been made can seem unstable, most of all where that element is among its competing phases.", "r²SCAN can give a metal moments that are too large, or that the real one lacks, and can choose the wrong order."], "caution": "The crystal's structure or ground state is in some doubt; see the notes after the results.", "structure": {"cell": {"a": 6.249}, "sites": [["Sc", "4a", 0, 0, 0], ["Co", "4c", 0.25, 0.25, 0.25], ["Bi", "4b", 0.5, 0.5, 0.5]], "relaxed_in": "r²SCAN", "starting_structure": "a calculated one from the Open Quantum Materials Database"}, "values": {"is_altermagnet": false, "largest_spin_moment_within_a_sphere_μB": 1.11}, "ground_state": {"method": "r²SCAN", "program": "dft", "energy_above_hull_meV_per_atom": 230, "magnetic_order": "antiferromagnetic"}, "notes_on_the_results": {"notes": ["In the calculated order, spins are opposed in 2/3 of the Co–Co pairs at 4.42 Å and in 1/3 at 6.25 Å. The real crystal's pattern can be another.", "It isn't an altermagnet, since a translation takes one spin's atoms to the other's, which makes the two spins' bands the same at every k-point. None of the orders that were searched is one.", "The remaining notes are on the crystal's structure and ground state.", "In its magnetic order, a distortion strains the crystal by up to 0.3%, which is averaged out in the structure that is given."]}}